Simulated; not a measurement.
{"formula": "Zn2TeSe", "space_group": "I-42d", "property": "point defect", "of": {"defect": "N on Se's site"}, "method": {"name": "r²SCAN+rVV10 supercell at one k-point, searched from several starting structures in PBEsol, corrected for its size, and set against HSE06's band edges", "program": "VASP 6.6.1, with our DFT code for the band edges and the permittivity, and pydefect 0.10.1 for the correction", "known_error": "Twenty-four acceptors' levels were 0.26 eV from measured ones on average, and mostly too deep; formation energies were 0.5 eV off for Schottky and Frenkel pairs, nearly all in halides, and a like calculation of neutral oxygen vacancies was 0.8 eV off."}, "notes": ["Charges from +1 to −1 were calculated, in a supercell of 48 atoms whose images lie 11.0 Å apart. There, at one mean-value k-point, away from Γ, VASP relaxed nine defect structures with PBEsol, and then, with r²SCAN+rVV10, the best at each charge that the defect held. A relaxation stops, often at its first step in the second functional, once it is predicted to gain under 4 meV more in the first or 8 meV in the second, and that gain is counted. One that runs out of steps may have up to 50 meV left. The size correction (after Kumagai and Oba) uses a static permittivity of 10.0.", "N₂ is taken as no richer than at 1000 K and 1 bar, and all else is at 0 K.", "Only the nearest neighbours are listed, so longer bonds may be left out.", "The remaining notes are on the crystal's structure and ground state.", "The gap in r²SCAN+rVV10 is typically 20 to 30% too narrow, by our tests.", "With spin–orbit coupling a gap in r²SCAN+rVV10 is usually too narrow, so it needn't be nearer the real one than the gap without."], "caution": "Some of these results are doubtful; see the notes after them.", "structure": {"cell": {"a": 5.861, "c": 11.712}, "sites": [["Zn", "8d", 0.274, 0.25, 0.125], ["Te", "4a", 0, 0, 0], ["Se", "4b", 0, 0, 0.5]], "relaxed_in": "r²SCAN+rVV10", "starting_structure": "a calculated one from the Alexandria database"}, "values": {"host_band_gap_eV": 2.28, "stable_charges": [0, -1], "transition_levels": [{"charges": "0/-1", "above_valence_band_eV": 0.06, "below_conduction_band_eV": 2.23, "kind": "shallow acceptor"}], "formation_energy_with_fermi_level_at_valence_band_top_eV": {"0": 2.44, "-1": 2.5}, "formation_energy_with_fermi_level_in_mid_gap_eV": 1.36, "growth_for_these_energies": {"favours_the_defect": "most", "chemical_potentials_from_elements_at_0_K_eV": {"N": -1.03, "Se": -1.66}, "in_equilibrium_with": ["the phases into which the crystal would decompose, in its place", "N₂ gas at 1000 K and 1 bar", "elemental Zn", "solid ZnSe from the Materials Project"]}}, "ground_state": {"method": "r²SCAN+rVV10", "program": "our DFT code", "energy_above_hull_meV_per_atom": 14, "magnetic_order": "none"}, "notes_on_the_results": {"notes": ["Aligned by the mean electrostatic potential, HSE06's valence-band top lies 0.28 eV below r²SCAN+rVV10's, and its conduction-band bottom 0.24 eV above r²SCAN+rVV10's, whose gap is 1.77 eV with the supercell's settings. These values leave out spin–orbit coupling, which narrows the ground state's gap by 0.19 eV. Unless it is said below, a deep level stays put while those edges move, so its depth changes by that edge's shift.", "The level (0/−1) is shallow: no deeper state of its hole was found by a search that began in PBEsol, and a hydrogen-like model with a calculated band mass of 0.4 free-electron masses binds it by roughly 0.055 eV.", "At a charge of −1, it has 4 Zn at 1.97 Å, where Se had 4 Zn at 2.46 Å.", "These energies put the crystal 14 meV per atom above its competing phases of other formulas, which is within the functional's error, so it is taken as level with them, which narrows the chemical potentials' range or fixes them.", "With the Fermi level at the valence-band top, the formation energy is 3.94 eV at a charge of +1. By these runs that charge is never stable, and in a larger cell the defect may not keep it.", "The remaining notes are on the crystal's structure and ground state.", "An estimate puts this formula's other structure higher. It rests on a stored DFT result in our DFT code's r²SCAN, shifted by a fit to the scale of our DFT code's r²SCAN+rVV10. Only the shift depends on a structure that a learned potential relaxed."]}, "run_times": {"this_property": ["Our DFT code, r²SCAN single point, 2 runs (8 atoms): 8 s (75 k-points) and 12 s (200 k-points) on 4 vCPUs (AMD EPYC).", "Our DFT code, r²SCAN single point with band energies, 3 runs (8 atoms): from 9 s (75 k-points, bands at 13 k-points) to 35 s (75 k-points, bands at 49 k-points) on 4 vCPUs, summing to 61 s.", "Our DFT code, HSE06 single point with band energies (8 atoms, 75 k-points, bands at 1 k-point): 37 s on 16 vCPUs (AMD EPYC).", "Our DFT code, r²SCAN DFPT Γ-point phonons, permittivity and Born charges with their ground state (8 atoms, 75 k-points, 7×7×7 k-mesh for the density and further k-points of its own for the field's response): 44 s on 16 vCPUs (AMD EPYC).", "pydefect, finite-size charge corrections, 8 runs: 2 s each on 4 vCPUs (Intel Xeon), summing to 16 s.", "Its runs, timed or not, include those on the perfect crystal, and any on an element, but not those behind its hull of competing phases."]}}